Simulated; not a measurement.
{"formula": "Nd4Cu2O7", "space_group": "C2/m", "property": "infrared spectrum", "method": {"name": "r²SCAN, from the harmonic vibrations at Γ and the Born charges", "program": "our DFT code", "known_error": "In our tests of r²SCAN on 200 measured infrared and Raman lines of 41 crystals, half of the frequencies were within 1.6% and nine in ten within 7%, soft ones worst, but no intensity was compared with a measurement; none of those tests used our PAW files with 4f in the core."}, "notes": ["By symmetry, the optical modes are 10Ag + 5Bg, seen in Raman spectra alone; and 7Au + 14Bu, seen in infrared spectra alone.", "Only a few kinds of bond are examined in naming a mode's motion, so it may also stretch others.", "The lines are at their harmonic, transverse frequencies. Stability away from Γ wasn't calculated. Intensities are areas, averaged over directions and for a mole of the formula as it's written. A relative one has the largest as 100, and is null where symmetry forbids the line. Brackets give the direction of the field that is absorbed. Only the main shares of the kinetic energy are given.", "The remaining notes are on the crystal's structure and ground state.", "Nd is calculated as trivalent, with its 4f electrons held in the core, so their moment and levels are left out. Its PAW file is pslibrary's, regenerated with an added f projector that was set by agreement with VASP.", "r²SCAN binds monovalent Cu in oxides too weakly against divalent Cu and the metal, by about 0.1 eV for each Cu atom in our test against measurement. So it makes Cu₂O unstable against CuO and Cu, though the real one is stable.", "r²SCAN puts Cu's and Ag's filled d levels too high, so such a compound's gap is typically 0.8 to 1.5 eV too narrow, and can close."], "caution": "Some of these results are doubtful; see the notes after them.", "values": {"infrared_active_lines": 21, "strongest_line_cm-1": 337, "its_intensity_km_per_mol": 2023, "total_intensity_km_per_mol": 9527, "highest_polar_longitudinal_frequency_cm-1": 659, "lines": [{"frequency_cm-1": 62, "symmetry": "Bu (⊥ b)", "relative_intensity": 12, "raman_active": false, "kinetic_energy": "Nd 50%, Cu 29%, O 21%"}, {"frequency_cm-1": 85, "symmetry": "Bu (⊥ b)", "relative_intensity": 0, "raman_active": false, "kinetic_energy": "Cu 89%"}, {"frequency_cm-1": 95, "symmetry": "Au (∥ b)", "relative_intensity": 0, "raman_active": false, "kinetic_energy": "Nd 97%"}, {"frequency_cm-1": 98, "symmetry": "Ag", "relative_intensity": null, "raman_active": true, "kinetic_energy": "Nd 92%"}, {"frequency_cm-1": 100, "symmetry": "Bg", "relative_intensity": null, "raman_active": true, "kinetic_energy": "Nd 97%"}, {"frequency_cm-1": 106, "symmetry": "Au (∥ b)", "relative_intensity": 10, "raman_active": false, "kinetic_energy": "Cu 68%, Nd 20%"}, {"frequency_cm-1": 110, "symmetry": "Au (∥ b)", "relative_intensity": 2, "raman_active": false, "kinetic_energy": "Cu 85%"}, {"frequency_cm-1": 110, "symmetry": "Bu (⊥ b)", "relative_intensity": 0, "raman_active": false, "kinetic_energy": "Cu 82%"}, {"frequency_cm-1": 116, "symmetry": "Bg", "relative_intensity": null, "raman_active": true, "kinetic_energy": "Nd 99%"}, {"frequency_cm-1": 117, "symmetry": "Bu (⊥ b)", "relative_intensity": 7, "raman_active": false, "kinetic_energy": "Cu 65%, Nd 25%"}, {"frequency_cm-1": 126, "symmetry": "Ag", "relative_intensity": null, "raman_active": true, "kinetic_energy": "Nd 99%"}, {"frequency_cm-1": 128, "symmetry": "Bu (⊥ b)", "relative_intensity": 7, "raman_active": false, "kinetic_energy": "Cu 45%, Nd 41%"}, {"frequency_cm-1": 174, "symmetry": "Bg", "relative_intensity": null, "raman_active": true, "kinetic_energy": "O 99%"}, {"frequency_cm-1": 184, "symmetry": "Ag", "relative_intensity": null, "raman_active": true, "kinetic_energy": "Nd 83%, O 17%"}, {"frequency_cm-1": 193, "symmetry": "Bu (⊥ b)", "relative_intensity": 2, "raman_active": false, "kinetic_energy": "Nd 81%"}, {"frequency_cm-1": 215, "symmetry": "Bu (⊥ b)", "relative_intensity": 18, "raman_active": false, "kinetic_energy": "O 80%"}, {"frequency_cm-1": 219, "symmetry": "Ag", "relative_intensity": null, "raman_active": true, "kinetic_energy": "Nd 99%"}, {"frequency_cm-1": 233, "symmetry": "Au (∥ b)", "relative_intensity": 61, "raman_active": false, "kinetic_energy": "O 84%"}, {"frequency_cm-1": 243, "symmetry": "Ag", "relative_intensity": null, "raman_active": true, "kinetic_energy": "O 78%, Nd 22%"}, {"frequency_cm-1": 271, "symmetry": "Bu (⊥ b)", "relative_intensity": 82, "raman_active": false, "kinetic_energy": "O 87%"}, {"frequency_cm-1": 286, "symmetry": "Bu (⊥ b)", "relative_intensity": 4, "raman_active": false, "kinetic_energy": "O 93%"}, {"frequency_cm-1": 337, "symmetry": "Bu (⊥ b)", "relative_intensity": 100, "raman_active": false, "kinetic_energy": "O 89%"}, {"frequency_cm-1": 340, "symmetry": "Ag", "relative_intensity": null, "raman_active": true, "kinetic_energy": "O 100%"}, {"frequency_cm-1": 351, "symmetry": "Au (∥ b)", "relative_intensity": 69, "raman_active": false, "kinetic_energy": "O 93%"}, {"frequency_cm-1": 362, "symmetry": "Bu (⊥ b)", "relative_intensity": 4, "raman_active": false, "kinetic_energy": "O 96%"}, {"frequency_cm-1": 394, "symmetry": "Ag", "relative_intensity": null, "raman_active": true, "kinetic_energy": "O 99%"}, {"frequency_cm-1": 408, "symmetry": "Bg", "relative_intensity": null, "raman_active": true, "kinetic_energy": "O 98%"}, {"frequency_cm-1": 418, "symmetry": "Au (∥ b)", "relative_intensity": 5, "raman_active": false, "kinetic_energy": "O 97%"}, {"frequency_cm-1": 481, "symmetry": "Bg", "relative_intensity": null, "raman_active": true, "kinetic_energy": "O 99%"}, {"frequency_cm-1": 484, "symmetry": "Ag", "relative_intensity": null, "raman_active": true, "kinetic_energy": "O 99%"}, {"frequency_cm-1": 487, "symmetry": "Bu (⊥ b)", "relative_intensity": 35, "raman_active": false, "kinetic_energy": "O 97%"}, {"frequency_cm-1": 519, "symmetry": "Bu (⊥ b)", "relative_intensity": 2, "raman_active": false, "kinetic_energy": "O 97%"}, {"frequency_cm-1": 522, "symmetry": "Ag", "relative_intensity": null, "raman_active": true, "kinetic_energy": "O 98%"}, {"frequency_cm-1": 584, "symmetry": "Ag", "relative_intensity": null, "raman_active": true, "kinetic_energy": "O 99%", "motion": "stretches Cu–O"}, {"frequency_cm-1": 612, "symmetry": "Bu (⊥ b)", "relative_intensity": 32, "raman_active": false, "kinetic_energy": "O 69%, Cu 30%", "motion": "stretches Cu–O"}, {"frequency_cm-1": 629, "symmetry": "Au (∥ b)", "relative_intensity": 18, "raman_active": false, "kinetic_energy": "O 82%, Cu 18%", "motion": "stretches Cu–O"}]}, "structure": {"cell": {"a": 12.765, "b": 3.772, "c": 8.484, "beta": 109.48}, "sites": [["Nd", "4i", 0.3421, 0, 0.6812], ["Nd", "4i", 0.3573, 0, 0.1667], ["Cu", "2a", 0, 0, 0], ["Cu", "2c", 0, 0, 0.5], ["O", "2b", 0, 0.5, 0], ["O", "4i", 0.0093, 0, 0.292], ["O", "4i", 0.2534, 0, 0.8805], ["O", "4i", 0.2747, 0, 0.3846]], "relaxed_in": "r²SCAN", "starting_structure": "a calculated one from the Materials Project"}, "ground_state": {"method": "r²SCAN", "program": "our DFT code", "energy_above_hull_meV_per_atom": 38, "magnetic_order_without_4f_moments": "none"}, "notes_on_the_results": {"notes": ["The second strongest line, at 271 cm⁻¹, is 82% as strong as the strongest, so a small error could make them change places.", "The Born charges, as means over directions and each element's atoms, are 4.08 for Nd, 0.56 for Cu and −2.49 for O. A line's dipole needn't follow from the mean Born charges, since their principal values run from −0.40 to 1.41 for Cu and from −2.95 to −1.58 for O."]}, "run_times": {"this_property": ["Our DFT code, r²SCAN DFPT Γ-point phonons, permittivity and Born charges with their ground state (13 atoms, 108 k-points, 160-point k-mesh for the field's response in a reduced basis): 12 min on 16 vCPUs (AMD EPYC)."]}}